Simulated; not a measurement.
{"formula": "CaLaCuSi3", "space_group": "Fmmm", "property": "electric field gradients and quadrupole couplings", "method": {"name": "r²SCAN", "program": "dft", "known_error": "In our tests on 74 crystals, 83 quadrupole couplings of various elements lay typically 10% from the measured ones, and within 25% four times in five, though small ones can be far off."}, "notes": ["The gradients are for atoms at rest. Vzz is the tensor's principal value of largest size. A coupling is the size of eQVzz/h, for the isotope's tabulated quadrupole moment Q (Stone, IAEA, INDC(NDS)-0833, 2021). A site's number counts its element's sites in the structure's order."], "caution": "Some of these results are doubtful; see the notes after them.", "values": {"sites": {"Ca": {"Vzz_1e21_V_per_m2": -0.95, "asymmetry": 0.2, "isotope": "43Ca", "quadrupole_coupling_size_MHz": 0.937, "highest_NQR_line_MHz": 0.2}, "La": {"Vzz_1e21_V_per_m2": 1.86, "asymmetry": 0.73, "isotope": "139La", "quadrupole_coupling_size_MHz": 9.28, "highest_NQR_line_MHz": 1.87}, "Cu": {"Vzz_1e21_V_per_m2": 2.53, "asymmetry": 0.35, "Vzz_axis": "along b", "isotope": "63Cu", "quadrupole_coupling_size_MHz": 13.5, "highest_NQR_line_MHz": 6.87}, "Si1": {"Vzz_1e21_V_per_m2": 1.98, "asymmetry": 0.58}, "Si2": {"Vzz_1e21_V_per_m2": 2.07, "asymmetry": 0.25}}}, "structure": {"cell": {"a": 8.122, "b": 8.827, "c": 14.026}, "sites": [["Ca", "8h", 0, 0.2452, 0], ["La", "8f", 0.25, 0.25, 0.25], ["Cu", "8i", 0, 0, 0.3349], ["Si", "8i", 0, 0, 0.1684], ["Si", "16n", 0.245, 0, 0.4158]], "relaxed_in": "r²SCAN", "starting_structure": "a calculated one from the Open Quantum Materials Database"}, "ground_state": {"method": "r²SCAN", "program": "dft", "energy_above_hull_meV_per_atom": 27, "magnetic_order": "none"}, "notes_on_the_results": {"notes": ["By Löwdin's projections, Cu's d orbitals hold 9.69 electrons, and dxy + dx²−y² − (dxz + dyz)/2 − dz² is −0.06, with z along the axis of Vzz. These counts move charge from anions to cations, so they compare only between sites with like neighbours, and to about 0.03 electron. A positive imbalance makes Vzz more positive, but uneven p orbitals, which aren't counted, often outweigh it.", "At Ca, La, Si1 and Si2, a coarser mesh of k-points may change the gradient by up to a quarter, or by 0.04 × 10²¹ V/m² where it is small.", "The remaining notes are on the crystal's structure and ground state.", "Another structure of this formula, one from OQMD in space group Fmmm too but with its atoms arranged differently, lies 25 meV per atom below the crystal."]}, "run_times": {"this_property": ["r²SCAN single point with electric field gradients, 2 runs (12 atoms): 11 s (360 k-points) and 16 s (768 k-points) on 16 vCPUs (AMD EPYC).", "r²SCAN single point (12 atoms, 360 k-points): 12 s on 16 vCPUs (AMD EPYC).", "Together these used 10 vCPU-minutes."]}}